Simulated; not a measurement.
{"formula": "La4N2Se3", "space_group": "C2/c", "property": "point defect", "of": {"defect": "interstitial N"}, "method": {"name": "DD-RSH-CAM supercell at one k-point, with the atoms held where r²SCAN+rVV10 left them after a search in PBEsol, and corrected for its size", "program": "VASP 6.6.1, with our DFT code for the band gap and the permittivities, and pydefect 0.10.1 for the correction"}, "notes": ["Charges from +3 to −3 were calculated, in a supercell of 54 atoms whose images lie 10.3 Å apart. There, at one mean-value k-point, away from Γ, VASP relaxed 24 defect structures with PBEsol, and then, with r²SCAN+rVV10, the best at each charge that the defect held. A relaxation stops, often at its first step in the second functional, once it is predicted to gain under 4 meV more in the first or 8 meV in the second, and that gain is counted. One that runs out of steps may have up to 50 meV left. The size correction (after Kumagai and Oba) uses a static permittivity of 15 to 23 by axis.", "Each charge's spin was chosen at a k-point that splits degenerate levels, and in PBEsol unless another came close there, so a higher one may be the true one. Only its likeliest places were calculated, so a lower one may have been missed. Only the nearest neighbours are listed, so longer bonds may be left out.", "The remaining notes are on the crystal's structure and ground state.", "The gap in r²SCAN+rVV10 is typically 20 to 30% too narrow, by our tests."], "caution": "Some of these results are doubtful; see the notes after them.", "values": {"host_band_gap_eV": 2.6, "stable_charges": [3, 1, 0, -1, -3], "further_charges_may_be_stable": true, "transition_levels": [{"charges": "+3/+1", "above_valence_band_eV": 1.22, "below_conduction_band_eV": 1.38}, {"charges": "+1/0", "above_valence_band_eV": 1.65, "below_conduction_band_eV": 0.95}, {"charges": "0/-1", "above_valence_band_eV": 1.77, "below_conduction_band_eV": 0.83}, {"charges": "-1/-3", "above_valence_band_eV": 2.51, "below_conduction_band_eV": 0.09}]}, "structure": {"cell": {"a": 13.347, "b": 10.342, "c": 6.57, "beta": 89.96}, "sites": [["La", "8f", 0.1255, 0.1816, 0.0295], ["La", "8f", 0.1647, 0.422, 0.5741], ["N", "8f", 0.2058, 0.3745, 0.9164], ["Se", "4e", 0, 0.4031, 0.25], ["Se", "8f", 0.1162, 0.1308, 0.5356]], "relaxed_in": "r²SCAN+rVV10", "starting_structure": "a calculated one from the Materials Project"}, "ground_state": {"method": "r²SCAN+rVV10", "program": "our DFT code", "energy_above_hull_meV_per_atom": 0, "magnetic_order": "none"}, "notes_on_the_results": {"notes": ["VASP then ran DD-RSH-CAM on seven of the defect's structures and on the perfect cell, with the atoms held. Those are the states that were stable in r²SCAN or might become so, and the hybrid hasn't tested any other charge. The valence-band top is the perfect cell's highest level, moved by r²SCAN's step from its k-point to the true top, and the gap of 2.6 eV is DD-RSH-CAM's by our DFT code. DD-RSH-CAM's share of exact exchange falls from 100% at short range to 15% at long range, which is the inverse of the crystal's electronic permittivity, and is half way between at 0.4 Å.", "As the Fermi level rises through the gap, the defect's charge goes from +3 to +1, then 0, then −1, then −3. (+3/+1) lies 1.22 eV above the valence-band top and 1.38 eV below the conduction-band bottom. It takes more than one electron at once (negative U), and there the charge +2 lies 0.17 eV higher. (+1/0) lies 1.65 eV above the valence-band top and 0.95 eV below the conduction-band bottom. (0/−1) lies 1.77 eV above the valence-band top and 0.83 eV below the conduction-band bottom. (−1/−3) lies 2.51 eV above the valence-band top and 0.09 eV below the conduction-band bottom. It takes more than one electron at once (negative U), and there the charge −2 lies 0.47 eV higher.", "Counting from the valence-band top, the study from r²SCAN+rVV10's energies, in HSE06's gap of 2.4 eV, has (+3/+1) at 0.82 eV; (+1/0) at 1.32 eV; (0/−1) at 1.39 eV; (−1/−3) at 2.03 eV. That puts (+3/+1) 1.57 eV, (+1/0) 1.06 eV, (0/−1) 1.00 eV and (−1/−3) 0.36 eV below HSE06's conduction-band bottom.", "At a charge of −3, it has 4 La at 2.40 Å. At a charge of −1, it has 1 N at 1.44 Å. At a charge of 0, with one unpaired electron and 52% of the atoms' spin on one N, it has 1 N at 1.36 Å. At a charge of +1, it has 2 N at 1.51 Å. At a charge of +3, it has 2 N at 1.32 Å, and one La atom has moved 0.9 Å away from it.", "At a charge of +3, DD-RSH-CAM leaves a force of 1.7 eV/Å, net of any in the perfect cell, on an atom, so that state might gain up to some tenths of an eV by relaxing.", "Much of the conduction-band bottom lies on La, whose 4f levels r²SCAN+rVV10 misplaces, so the defect's levels are less sure than usual. That near the conduction-band bottom, and at so high a charge, (−1/−3) may not lie in the gap at all, given the error of the correction for the cell's size. The search stops at a charge of +3, though the defect has more electrons to lose. So a level may be missing where the Fermi level is low.", "In r²SCAN another spin lay about as low at a charge of +1. The hybrid wasn't run with that spin, so such a charge may be more stable than it seems here.", "The charge 0 is stable by only 0.06 eV, which is within this method's error, so it may not be stable at all.", "Another form of this crystal is 2 meV per atom lower, so this one may be unstable to a distortion that this supercell can't hold."], "on_the_method": {"known_error": "This sort of defect wasn't checked systematically, but donors' levels deeper than 0.1 eV were 0.4 eV from measured ones on average, and anion vacancies' 0.2 eV."}}, "run_times": {"this_property": ["Our DFT code, r²SCAN DFPT permittivity and Born charges with their ground state (18 atoms, 32 k-points, further k-points of its own for the field's response): 44 s on 16 vCPUs (AMD EPYC).", "Our DFT code, RPA@r²SCAN dielectric matrix at one q-point with its ground state (18 atoms, 2 k-points, 1,892 empty bands, 150 eV screening cutoff): 58 s on 16 vCPUs (AMD EPYC).", "Our DFT code, DD-RSH-CAM single point (18 atoms, 36 k-points): 3.5 min on 32 vCPUs (AMD EPYC).", "Our DFT code, DD-RSH-CAM's screened stand-in single point with band energies (18 atoms, 36 k-points, bands at 5 k-points): 4.2 min on 32 vCPUs (AMD EPYC).", "Our DFT code, r²SCAN single point (18 atoms, 24 k-points): 17 s on 4 vCPUs (AMD EPYC).", "Our DFT code, r²SCAN single point (18 atoms, 90 k-points): 15 s on 16 vCPUs (AMD EPYC).", "Our DFT code, r²SCAN single point with band energies, 3 runs (18 atoms, 24 k-points): from 12 s (bands at 63 k-points) to 19 s (bands at 66 k-points) on 16 vCPUs, summing to 46 s.", "Our DFT code, r²SCAN single point with band energies (18 atoms, 24 k-points, bands at 15 k-points): 21 s on 4 vCPUs (AMD EPYC).", "Our DFT code, HSE06 single point with band energies (18 atoms, 36 k-points, bands at 5 k-points): 4.5 min on 32 vCPUs (AMD EPYC).", "Our DFT code, r²SCAN single point with band energies (18 atoms, 50 k-points, bands at 4 k-points): 31 s on 4 vCPUs (AMD EPYC).", "Our DFT code, r²SCAN DFPT Γ-point phonons, permittivity and Born charges with their ground state (18 atoms, 32 k-points, further k-points of its own for the field's response): 83 s on 16 vCPUs (AMD EPYC).", "pydefect, finite-size charge corrections, 35 runs: 2 to 4 s each on 4 vCPUs (AMD EPYC), summing to 81 s.", "Its runs, timed or not, include those on the perfect crystal, and the semilocal search for the defect's structures."]}}